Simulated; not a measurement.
{"film": "amorphous Zr₂Al₂O₇", "gas": "HCl", "bond": "Zr–O", "reaction": "Zr–O + HCl → Zr–Cl + H–O", "method": "Plane-wave PAW DFT in VASP 6.6.1, at Γ, in fixed periodic cells with one molecule and no spin. The learned potential PET-MAD, with D3(BJ), proposed paths from each bond's roomiest sides, chose the bonds that DFT repeats, and chose the optimiser's steps. r²SCAN+rVV10 converged every minimum and saddle on its own forces at 400 eV, and relaxed down both sides of each saddle. Vibrations, and the energies that an outcome or a doubt quotes, are also at those settings. The other energies are single points at those structures, at 600 eV and with harder PAW datasets for most non-metals, in r²SCAN+rVV10, r²SCAN, rev-vdW-DF2 and PBE0-D3(BJ), of which the last three may prefer other structures. The top and the products were also tried as a triplet and with opposed spins, in r²SCAN+rVV10.", "cells": "The film is modelled by 6 periodic cells, with no surface, which were chosen from 8 for a low energy and a wide gap. First the learned potential PET-MAD-S 1.6 quenched them from the melt at a median of about 60 K/ps, with springs to keep hot anions from pairing. r²SCAN, in an earlier build of our DFT code, then aged each by keeping whichever of over 100 local disturbances lowered it, and r²SCAN+rVV10 relaxed it to zero stress. This record uses 3 of them, with their atoms relaxed again in VASP.", "atoms_in_a_cell": {"Al": 20, "O": 70, "Zr": 20}, "check_against_measurements": "These reactions missed our check against the literature, which is thin, and covers only H₂O and H₂ at Si–O, Ge–O, Si–Si and Si–N. With zero-point energies, r²SCAN+rVV10's lowest energies of reaction were 0.5 to 1.6 eV under four measured enthalpies, in silica, a sodium silicate and amorphous silicon, with one sign right. That mean error of 1.1 eV, or 530% of their size, misses both our first mark of 35% and the looser 0.3 eV that replaced it. Looking afterwards, we found each measured value between our lowest and typical ones, so these quickly made cells' most strained bonds are probably weaker than those that such measurements see. Only two of three measured orders were right, as H₂ came out harder to free from silicon than from its nitride. Two barriers met their mark of 25% on average, which says little: H₂'s release from silicon was 36% too high, and SiO₂'s typical barrier for H₂O matched a value that a model only extrapolates from the growth of cracks.", "known_errors": "In 14 such reactions of small molecules, all four functionals put the top too low against CCSD(T), by 0.16 to 0.23 eV on average (12 to 18%). So their agreement doesn't bound the error, and a rate may be 10³ to 10⁴ times too high at 25 °C, though tunnelling would raise the true one. Their energies of reaction were 0.03 to 0.05 eV off (4 to 8%). At 26 bonds in films, none of them a sulphide or selenide, our second DFT code agreed in r²SCAN+rVV10 to about 0.01 eV (1 to 2%). So did a 2×2×2 mesh, but for In₂O₃ and silicon's Si–Si, where it was 0.05 to 0.08 eV higher (3 to 13%). The search can miss the molecule's lowest pose near a bond, which leaves a barrier too low. The rest is by the learned potential. In a cell twice as wide, tops moved by 0.05 eV on average (3%) and products by 0.08 eV (13%), mostly down. The choice of random bonds leaves a typical value unsure by about 0.2 eV (11% of a top, and 27% of an energy of reaction), and a lowest value depends on these cells' few most strained bonds. The search is less sure in a film with a metal. In three of six such cases, twice the effort found a top or products 0.3 to 0.4 eV lower (about half the lowest values' mean size). It moved medians by up to 0.4 eV (45% of their mean size) for H₂O, and by up to 1.9 eV (160%) for HBr in Al₂O₃, so a large molecule's typical values in a dense film mean little.", "definitions": "The molecule H–Y splits across one of the film's bonds M–X, to give M–Y and X–H. Here M is Zr, X is O, and Y is the molecule's Cl. At a metal, Y usually ends among several cations, of which M is only one and needn't be the nearest, so a film's different bonds can give much the same products. Energies over the free gas include the strain of making room in a cell of fixed volume, which a surface would spare, and which can outweigh the bonds' own energies in a dense film or for a large molecule. The molecule reacts alone, inside the film. A second molecule, a surface, a charge or a radical can lower the barrier greatly. Other reactions, as where H goes to an atom that isn't bonded to M, weren't searched, and may be easier or end lower. These products too may lie lower once they have moved further apart. The top is the path's highest saddle, and the barrier counts from the lowest minimum found before it, which is usually the intact molecule near the bond or bound to M. Its way through the film to that minimum isn't included, and may be the slower step. The potential also proposed other forms of the molecule and of the products near the path's two ends, and the ways between those and the path weren't followed. The energy of reaction is that of the products' lowest form found. Where the film relaxed lower once the gas was taken away, energies count from that. Rates are for one bond, by harmonic transition-state theory, with no tunnelling or back reaction. Only the molecule, M, X and X's own H vibrate, none more softly than 60 cm⁻¹. A prefactor goes with the barrier as given, and so holds the zero-point term. The rate at 1 bar is the rate once there times the chance that a molecule is there, in equilibrium with an ideal gas, and free energies have each gas at 1 bar. The film needn't last at these temperatures.", "search": "The cells have 402 such bonds. The potential searched 24 at random, and 24 more whose tops or products were their cell's lowest in a quicker look at the rest. At the random ones it found the molecule falling apart once it was put there at 10, the molecule splitting at another bond first at 10, a saddle at 2, no path at 1 and products that didn't last at 1. Those counts aren't DFT's.", "summary_eV": {"the lowest top over the free gas": {"note": "Of the 5 bonds studied, the molecule falls apart with no barrier once it's put there at 4 and splits at another bond first at 1. The lowest start with no barrier lies about 0.9 eV over the free gas, in r²SCAN+rVV10. By the potential, the molecule splits at another bond first at 10 of 24 random bonds, so it may have easier ways to react."}, "the barrier at the bond with the lowest top": {"note": "Of the 5 bonds studied, the molecule falls apart with no barrier once it's put there at 4 and splits at another bond first at 1. By the potential, the molecule splits at another bond first at 10 of 24 random bonds, so it may have easier ways to react."}, "the lowest energy of reaction": {"r²SCAN+rVV10": -0.32, "r²SCAN": 0.07, "rev-vdW-DF2": 0.01, "PBE0-D3(BJ)": -0.53, "note": "M and X stay bonded."}, "a typical top over the free gas": {"note": "Of the 3 typical bonds studied, the molecule falls apart with no barrier once it's put there at 2 and splits at another bond first at 1."}, "a typical barrier": {"note": "None is given at a metal, where it would mostly measure dragging a bound molecule from another cation to a crowded bond."}, "a typical energy of reaction": {"r²SCAN+rVV10": 2.03, "r²SCAN": 2.42, "rev-vdW-DF2": 2.22, "PBE0-D3(BJ)": 1.8, "note": "It's over 3 bonds. The potential found a path of this reaction's own at only 12 of 24 random bonds. M and X stay bonded at 3 of them. A doubt at one of them: With the gas taken from the path's start, the film relaxes to a form 0.40 eV over its first, so energies over the bare film may be too high by as much."}}, "methods_agree_on": {"the sign of the lowest energy of reaction": false, "the sign of a typical energy of reaction": true, "the order of their energies of reaction": true}, "bonds": [{"cell": 1, "atoms_M_and_X": [96, 84], "chosen_for": "being typical", "outcome": "Once put beside the bond, the molecule falls apart with no barrier. It was let go from a structure that the potential had relaxed with the molecule held together, which is no minimum, and which r²SCAN+rVV10 at 400 eV puts about 3.9 eV over the free gas. The products' lowest form is 0.40 eV under the path's own end. M and X stay bonded in the products.", "over_the_free_gas_and_the_bare_film_eV": {"products": {"r²SCAN+rVV10": 1.89, "r²SCAN": 2.28, "rev-vdW-DF2": 2.08, "PBE0-D3(BJ)": 1.62}}, "r²SCAN+rVV10": {"zero-point_energies_to_add_eV": {"products": 0.18}, "bare_film": {"M's_neighbours_Å": "O 2.04, O 2.13, O 2.16, O 2.23, O 2.24, O 2.32, O 2.32, O 2.52", "X's_neighbours_Å": "Al 1.78, Al 1.92, Zr 2.11, Zr 2.32", "angles_at_X_from_M_degrees": [95, 97, 107], "distances_Å": {"M–X": 2.32}, "Bader_charges": {"M": 2.69, "X": -1.51}, "gap_at_Γ_eV": {"r²SCAN+rVV10": 4.29, "PBE0-D3(BJ)": 6.2}}, "products": {"distances_Å": {"M–X": 2.24, "M–Y": 2.73, "Y–H": 3.59, "X–H": 1.0}, "Bader_charges": {"M": 2.65, "X": -1.44, "Y": -0.74, "H": 0.64}, "Y's_neighbours_Å": "Al 2.32, Zr 2.65, Zr 2.73, Zr 2.98", "other_bonds_changed": {"made": {"Al–Cl(Y)": 1, "O–Zr": 2, "Zr–Cl(Y)": 2}, "parted": {"Al–O": 1, "O–Zr(M)": 2, "O–Zr": 1}}, "gap_at_Γ_eV": {"r²SCAN+rVV10": 4.03, "PBE0-D3(BJ)": 5.98}}, "atoms_about_M_in_the_products_Å": "Zr(M) 0.00 0.00 0.00; O -0.34 -0.15 -2.01; O -1.96 0.63 0.08; O 1.83 0.77 0.82; O -0.54 -0.76 1.96; O -0.06 2.20 -0.08; O(X) -1.08 -1.94 -0.31; Cl(Y) 1.41 -2.00 -1.20; H(H) -1.86 -2.11 0.29; Al -1.33 -1.75 -2.23; O 2.53 0.38 -1.81; O 1.07 -2.67 1.36; Al -3.21 -0.55 -0.05; O -3.04 -1.18 -1.74; Al -1.70 -2.05 2.58; O -3.02 -1.82 1.24; Al 2.66 -2.56 0.68; Zr -0.02 -3.93 -0.10; O 3.81 -1.35 0.09; O -0.96 -3.57 -2.08; O -1.13 -3.68 1.86; O 1.44 -0.97 -3.96; Zr 3.41 -0.97 -3.15; O 3.09 -4.03 -0.16; O 2.95 -3.08 -2.97", "rates": {"25 °C": {"free_energy_of_reaction_eV": 2.53}, "400 °C": {"free_energy_of_reaction_eV": 3.17}, "900 °C": {"free_energy_of_reaction_eV": 4.02}}}}, {"cell": 1, "atoms_M_and_X": [110, 79], "chosen_for": "being typical", "outcome": "Once put beside the bond, the molecule falls apart with no barrier. It was let go from a structure that the potential had relaxed with the molecule held together, which is no minimum, and which r²SCAN+rVV10 at 400 eV puts about 3.7 eV over the free gas. M and X stay bonded in the products.", "over_the_free_gas_and_the_bare_film_eV": {"products": {"r²SCAN+rVV10": 2.03, "r²SCAN": 2.42, "rev-vdW-DF2": 2.26, "PBE0-D3(BJ)": 1.76}}, "r²SCAN+rVV10": {"zero-point_energies_to_add_eV": {"products": 0.19}, "bare_film": {"M's_neighbours_Å": "O 2.06, O 2.12, O 2.14, O 2.17, O 2.18, O 2.18, O 2.37", "X's_neighbours_Å": "Al 1.81, Zr 2.18, Zr 2.29, Zr 2.42", "angles_at_X_from_M_degrees": [99, 99, 131], "distances_Å": {"M–X": 2.18}, "Bader_charges": {"M": 2.68, "X": -1.48}, "gap_at_Γ_eV": {"r²SCAN+rVV10": 4.29, "PBE0-D3(BJ)": 6.2}}, "products": {"distances_Å": {"M–X": 2.18, "M–Y": 2.79, "Y–H": 2.07, "X–H": 0.97}, "Bader_charges": {"M": 2.63, "X": -1.4, "Y": -0.7, "H": 0.62}, "Y's_neighbours_Å": "Zr 2.58, Zr 2.78, Zr 2.79, Zr 3.19", "other_bonds_changed": {"made": {"Al–O": 3, "O–Zr": 5, "Zr–Cl(Y)": 2}, "parted": {"Al–O": 2, "O–Zr": 3, "O(X)–Zr": 1, "O–Zr(M)": 1}}, "gap_at_Γ_eV": {"r²SCAN+rVV10": 3.98, "PBE0-D3(BJ)": 5.91}}, "atoms_about_M_in_the_products_Å": "Zr(M) 0.00 0.00 0.00; O -2.01 0.00 0.29; O 1.29 1.47 -0.58; O -0.05 0.55 2.00; O -0.23 -1.24 -1.73; O(X) 1.61 -1.14 0.93; O -1.04 1.22 -1.57; H(H) 1.25 -2.03 0.78; Cl(Y) -0.75 -2.59 0.72; O 2.27 1.34 1.95; Zr 1.65 -0.21 3.07; Zr -2.88 -1.36 1.52; O 2.70 -2.09 -1.04; O 0.08 -1.71 3.31; Al 3.44 -1.34 0.55; O 3.94 0.19 -0.13; O 0.93 -3.93 -1.01; O 3.54 -1.20 2.34; Zr 0.55 -3.61 2.96; O -3.49 -3.17 0.56; O 2.10 -4.19 1.60; O -1.25 -4.58 2.62; O -1.57 -5.28 -0.19", "rates": {"25 °C": {"free_energy_of_reaction_eV": 2.68}, "400 °C": {"free_energy_of_reaction_eV": 3.31}, "900 °C": {"free_energy_of_reaction_eV": 4.13}}}, "doubts": ["Some of these results are doubtful; see the notes after them."], "notes_on_the_results": {"doubts": ["With the gas taken from the path's start, the film relaxes to a form 0.40 eV over its first, so energies over the bare film may be too high by as much."]}}, {"cell": 2, "atoms_M_and_X": [99, 27], "chosen_for": "being typical", "outcome": "By DFT, the molecule splits at another bond first, so only these products are given, as DFT relaxed them from the potential's. M and X stay bonded in the products.", "over_the_free_gas_and_the_bare_film_eV": {"products": {"r²SCAN+rVV10": 2.18, "r²SCAN": 2.58, "rev-vdW-DF2": 2.31, "PBE0-D3(BJ)": 2.02}}, "r²SCAN+rVV10": {"zero-point_energies_to_add_eV": {"products": 0.2}, "bare_film": {"M's_neighbours_Å": "O 2.09, O 2.14, O 2.16, O 2.16, O 2.17, O 2.18, O 2.33, O 2.68", "X's_neighbours_Å": "Al 1.77, Zr 2.05, Zr 2.17", "angles_at_X_from_M_degrees": [97, 112], "distances_Å": {"M–X": 2.17}, "Bader_charges": {"M": 2.66, "X": -1.43}, "gap_at_Γ_eV": {"r²SCAN+rVV10": 4.17, "PBE0-D3(BJ)": 6.1}}, "products": {"distances_Å": {"M–X": 2.29, "M–Y": 2.87, "Y–H": 3.48, "X–H": 0.98}, "Bader_charges": {"M": 2.64, "X": -1.42, "Y": -0.74, "H": 0.63}, "Y's_neighbours_Å": "Al 2.53, Zr 2.57, Zr 2.87, Al 2.88", "other_bonds_changed": {"made": {"Al–O": 2, "Al–Cl(Y)": 1, "O(X)–Zr": 1, "Zr–Cl(Y)": 1}, "parted": {"Al–O": 1, "O(X)–Zr": 1, "O–Zr": 1}}, "gap_at_Γ_eV": {"r²SCAN+rVV10": 3.97, "PBE0-D3(BJ)": 5.87}}, "atoms_about_M_in_the_products_Å": "Zr(M) 0.00 0.00 0.00; O 0.83 -1.75 -0.71; O -0.69 -0.72 1.84; O 1.76 0.88 -0.77; O -2.18 0.15 -0.14; O -0.64 2.02 -0.57; O -0.41 0.13 -2.19; O(X) 1.73 -0.81 1.26; H(H) 1.88 -1.72 0.95; Cl(Y) 1.18 1.46 2.18; Al 0.90 -0.95 2.87; Zr 2.83 -1.09 -1.29; O -1.31 1.44 3.16; Zr 3.16 2.09 0.66; O 3.96 0.08 0.08; O 0.26 -2.67 2.95; O 1.73 3.60 0.38; O 3.37 -2.41 0.43; O 0.56 -0.23 4.44; O -0.14 3.97 2.10; O 2.66 -1.60 3.34; Zr 4.21 -1.06 1.95; Al 2.85 -4.08 0.15; Al 1.66 4.30 2.12; O 1.77 -4.56 1.45; O 3.21 3.33 2.39", "rates": {"25 °C": {"free_energy_of_reaction_eV": 2.83}, "400 °C": {"free_energy_of_reaction_eV": 3.47}, "900 °C": {"free_energy_of_reaction_eV": 4.29}}}}, {"cell": 3, "atoms_M_and_X": [97, 53], "chosen_for": "a low top", "outcome": "Once put beside the bond, the molecule falls apart with no barrier. It was let go from a structure that the potential had relaxed with the molecule held together, which is no minimum, and which r²SCAN+rVV10 at 400 eV puts about 0.9 eV over the free gas. M and X stay bonded in the products.", "over_the_free_gas_and_the_bare_film_eV": {"products": {"r²SCAN+rVV10": -0.15, "r²SCAN": 0.23, "rev-vdW-DF2": 0.13, "PBE0-D3(BJ)": -0.35}}, "r²SCAN+rVV10": {"zero-point_energies_to_add_eV": {"products": 0.17}, "bare_film": {"M's_neighbours_Å": "O 2.06, O 2.09, O 2.12, O 2.15, O 2.17, O 2.31, O 2.38", "X's_neighbours_Å": "Al 1.80, Zr 2.06, Zr 2.18", "angles_at_X_from_M_degrees": [101, 137], "distances_Å": {"M–X": 2.06}, "Bader_charges": {"M": 2.66, "X": -1.43}, "gap_at_Γ_eV": {"r²SCAN+rVV10": 3.92, "PBE0-D3(BJ)": 5.81}}, "products": {"distances_Å": {"M–X": 2.31, "M–Y": 3.09, "Y–H": 2.09, "X–H": 0.99}, "Bader_charges": {"M": 2.66, "X": -1.44, "Y": -0.8, "H": 0.64}, "Y's_neighbours_Å": "Al 2.51, Al 2.55, Zr 3.06, Zr 3.09", "other_bonds_changed": {"made": {"Al–Cl(Y)": 2}}, "gap_at_Γ_eV": {"r²SCAN+rVV10": 3.94, "PBE0-D3(BJ)": 5.83}}, "atoms_about_M_in_the_products_Å": "Zr(M) 0.00 0.00 0.00; O -0.06 -1.96 -0.67; O -1.31 0.39 -1.59; O 1.99 -0.57 -0.37; O -0.89 1.48 1.21; O 0.89 1.78 -1.04; O(X) -0.52 -1.26 1.87; O 1.52 0.86 1.63; H(H) -1.49 -1.07 1.76; Cl(Y) -3.01 -0.12 0.70; Al -2.36 2.31 0.68; Zr -0.61 -3.35 0.74; Al -0.39 -1.19 3.71; O -2.55 -2.87 1.51; O -1.70 0.10 4.09; O 1.08 -2.38 3.83; O -3.99 -2.14 -1.07; O -4.05 2.43 -0.01; O -4.63 0.12 -1.77; O -1.43 -2.48 4.36; Al -5.20 -0.93 -0.35; O -4.49 0.37 2.97", "rates": {"25 °C": {"free_energy_of_reaction_eV": 0.47}, "400 °C": {"free_energy_of_reaction_eV": 1.08}, "900 °C": {"free_energy_of_reaction_eV": 1.88}}}}, {"cell": 3, "atoms_M_and_X": [97, 77], "chosen_for": "a low top and low products", "outcome": "Once put beside the bond, the molecule falls apart with no barrier. It was let go from a structure that the potential had relaxed with the molecule held together, which is no minimum, and which r²SCAN+rVV10 at 400 eV puts about 0.9 eV over the free gas. M and X stay bonded in the products.", "over_the_free_gas_and_the_bare_film_eV": {"products": {"r²SCAN+rVV10": -0.32, "r²SCAN": 0.07, "rev-vdW-DF2": 0.01, "PBE0-D3(BJ)": -0.53}}, "r²SCAN+rVV10": {"zero-point_energies_to_add_eV": {"products": 0.17}, "bare_film": {"M's_neighbours_Å": "O 2.06, O 2.09, O 2.12, O 2.15, O 2.17, O 2.31, O 2.38", "X's_neighbours_Å": "Al 1.92, Zr 2.17, Zr 2.17", "angles_at_X_from_M_degrees": [99, 138], "distances_Å": {"M–X": 2.17}, "Bader_charges": {"M": 2.66, "X": -1.44}, "gap_at_Γ_eV": {"r²SCAN+rVV10": 3.92, "PBE0-D3(BJ)": 5.81}}, "products": {"distances_Å": {"M–X": 2.41, "M–Y": 3.06, "Y–H": 2.69, "X–H": 0.98}, "Bader_charges": {"M": 2.66, "X": -1.39, "Y": -0.8, "H": 0.6}, "Y's_neighbours_Å": "Al 2.49, Al 2.57, Zr 3.06, Zr 3.08", "other_bonds_changed": {"made": {"Al–Cl(Y)": 2}}, "gap_at_Γ_eV": {"r²SCAN+rVV10": 3.8, "PBE0-D3(BJ)": 5.69}}, "atoms_about_M_in_the_products_Å": "Zr(M) 0.00 0.00 0.00; O -0.29 -1.26 1.55; O -0.12 -1.81 -0.99; O 1.97 -0.47 -0.59; O -0.93 1.61 0.99; O 1.48 1.00 1.37; O(X) -1.42 0.61 -1.85; O 0.86 1.92 -1.30; H(H) -2.01 1.36 -1.66; Cl(Y) -3.03 0.01 0.43; O 0.87 -0.18 -3.22; Al -0.13 1.46 -3.00; Al -2.41 2.42 0.50; O -1.46 -1.93 -3.10; O -2.57 -2.76 1.24; O -1.85 3.59 -0.70; Zr -3.08 -0.72 -2.98; O -0.61 3.20 -2.89; O -1.51 1.03 -4.33; O -4.03 -2.02 -1.38; O -4.09 2.56 -0.24; O -4.68 0.24 -2.05; O -3.61 2.41 -2.92; O -4.55 0.49 2.70; Al -5.22 -0.80 -0.62; Al -2.75 2.27 -4.39", "rates": {"25 °C": {"free_energy_of_reaction_eV": 0.31}, "400 °C": {"free_energy_of_reaction_eV": 0.91}, "900 °C": {"free_energy_of_reaction_eV": 1.69}}}}], "run_times": ["r²SCAN+rVV10 relaxation of the film alone, in VASP, 3 runs (110 atoms): 172 to 228 s each on 16 vCPUs (AMD EPYC, Intel Xeon).", "a search for the reaction's paths with the learned potential PET-MAD and D3(BJ), 3 runs (112 atoms): 3,643 to 5,631 s each on 8 vCPUs (AMD EPYC).", "r²SCAN+rVV10 search for the saddle and its two sides, in VASP, with the learned potential PET-MAD choosing the steps, 5 runs (112 atoms): 520 to 1,047 s each on 16 vCPUs (AMD EPYC, Intel Xeon).", "r²SCAN+rVV10 relaxation of the products, in VASP, with the learned potential PET-MAD choosing the steps, 5 runs (112 atoms): 182 to 426 s each on 16 vCPUs (AMD EPYC, Intel Xeon).", "single points in r²SCAN+rVV10, then rev-vdW-DF2, then r²SCAN, then PBE0-D3(BJ), in VASP, 9 runs (2 to 112 atoms): 176 to 4,509 s each on 16 vCPUs (AMD EPYC, Intel Xeon).", "r²SCAN+rVV10 vibrations of the reacting atoms, by finite differences, in VASP, 10 runs (110 to 112 atoms): 690 to 2,064 s each on 16 vCPUs (AMD EPYC, Intel Xeon).", "r²SCAN+rVV10 single points with no spin, opposed spins and as a triplet, in VASP, 5 runs (112 atoms): 506 to 1,185 s each on 16 vCPUs (AMD EPYC, Intel Xeon).", "r²SCAN+rVV10 relaxation of the film once the gas is taken out, in VASP, with the learned potential PET-MAD choosing the steps, 5 runs (110 atoms): 341 to 1,525 s each on 16 vCPUs (AMD EPYC).", "r²SCAN+rVV10 relaxation and vibrations of the free gas, in VASP (2 atoms): 303 s on 16 vCPUs (Intel Xeon)."]}